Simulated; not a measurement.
{"formula": "Ba7Sc7F34", "space_group": "C2/m", "property": "relaxed structure and formation energy", "method": {"name": "r²SCAN", "program": "dft", "known_error": "On oxides and halides in our tests, it missed measured formation enthalpies by 0.07 eV per atom and volumes by 1% on average. Its competing phases and elements may have used any of our builds. Put on one zero, their energies agreed within 0.13 meV per atom in nine of ten, but about one magnetic run in fifty ended in another state."}, "notes": ["A learned potential took the relaxation's first steps, and DFT finished it. No distortion of lower symmetry was looked for, except any that an order of spins or orbitals brings, so the crystal may be unstable against one.", "The hull is built from a list of measured and predicted phases of these elements, in the same method. Most of those were relaxed by a learned potential and then loosely by DFT, which in a few left the potential's cell as it was.", "In our tests the cohesive energies of 22 transition metals missed by 0.4 eV per atom on average, and a compound carries its elements' errors in proportion.", "A label such as Ba1 counts that element's sites, in the structure's order.", "The formation energy is relative to bcc Ba, hcp Sc (ferromagnetic in r²SCAN, unlike the real metal; the moments lower that metal by about 40 meV per Sc atom) and F₂ molecules.", "Our list of phases has no other structure of this formula, so none was compared.", "r²SCAN can choose the wrong magnetic order, or give one to a crystal that really has none."], "caution": "Some of these results are doubtful; see the notes after them.", "values": {"formation_energy_eV_per_atom": -4.206, "energy_above_hull_meV_per_atom": 40, "cohesive_energy_eV_per_atom": 5.71, "band_gap_eV": 0.14, "gap_is_direct": false, "least_direct_gap_eV": 0.16, "density_g_per_cm3": 4.12, "volume_Å3_per_atom": 16.15, "magnetic_order": "ferromagnetic", "kind_of_order_is_decided_in_this_method": false, "net_moment_μB_per_formula_unit": 1.0, "dimensions_of_bonding": 3, "is_polar": false, "nearest_neighbours_Å": {"Sc–F": 1.98, "Ba–F": 2.6}, "neighbours": {"Ba1": "10 F (2 at 2.67, 4 at 2.74 and 4 at 2.86 Å)", "Ba2": "12 F (10 at 2.67 to 3.06 and 2 at 3.45 Å) [BaF₁₂ anticuboctahedron; 2 more F at 3.93 Å]", "Ba3": "9 F at 2.60 to 3.09 Å [1 more F at 3.40 Å]", "Sc1": "6 F (2 at 2.06 and 4 at 2.15 Å) [ScF₆ octahedron, angles 81 to 99°]", "Sc2 and Sc3": "6 F at 1.98 to 2.06 Å [ScF₆ octahedron, angles 84 to 98°]", "F1": "1 Sc at 1.98 Å and 2 Ba at 2.67 and 3.06 Å", "F2 and F10": "1 Sc at 2.01 to 2.03 Å and 3 Ba at 2.65 to 3.06 Å", "F3, F4, F7 and F9": "1 Sc at 2.00 to 2.06 Å and 2 Ba at 2.60 to 2.86 Å", "F5": "2 Sc at 2.05 and 2.15 Å (145° apart) and 2 Ba at 3.04 and 3.45 Å", "F6": "2 Sc at 2.02 and 2.06 Å (140° apart)", "F8": "1 Sc at 2.03 Å and 3 Ba (1 at 2.67, 1 at 2.74 and 1 at 3.09 Å)"}, "shortest_distances_of_other_pairs_Å": {"Ba–Sc": 3.73, "Sc–Sc": 3.83}, "lowest_mixture_of_other_formulas": [{"formula": "Ba3Sc2F12", "space_group": "P4/mbm", "share_of_atoms": 0.826, "formation_energy_eV_per_atom": -4.279, "structure_is_by_analogy": true}, {"formula": "ScF3", "space_group": "Pm-3m", "share_of_atoms": 0.167, "formation_energy_eV_per_atom": -4.256, "structure_is_from": "the Materials Project"}, {"formula": "Sc", "share_of_atoms": 0.007}], "energy_above_that_mixture_meV_per_atom": 40}, "structure": {"cell": {"a": 17.226, "b": 11.656, "c": 7.916, "beta": 102.68}, "sites": [["Ba", "2a", 0, 0, 0], ["Ba", "4i", 0.2612, 0, 0.1241], ["Ba", "8j", 0.145, 0.302, 0.2896], ["Sc", "2d", 0, 0.5, 0.5], ["Sc", "4i", 0.1728, 0, 0.5332], ["Sc", "8j", 0.1073, 0.2429, 0.7961], ["F", "4i", 0.1158, 0, 0.2866], ["F", "4i", 0.2539, 0, 0.7625], ["F", "4i", 0.431, 0, 0.6818], ["F", "8j", 0.0059, 0.2053, 0.1993], ["F", "8j", 0.0806, 0.3646, 0.6061], ["F", "8j", 0.1051, 0.1255, 0.6012], ["F", "8j", 0.1225, 0.371, 0.968], ["F", "8j", 0.1333, 0.1268, 0.9914], ["F", "8j", 0.2235, 0.2628, 0.8048], ["F", "8j", 0.2406, 0.1211, 0.455]], "relaxed_in": "r²SCAN", "before_relaxation": {"source": "a guess, made by putting other elements into another crystal's structure, and relaxing or resizing it with learned potentials", "space_group": "C2/m", "cell": {"a": 17.303, "b": 11.62, "c": 8.004, "beta": 102.54}, "sites": [["Ba", "2a", 0, 0, 0], ["Ba", "4i", 0.2592, 0, 0.1151], ["Ba", "8j", 0.147, 0.3001, 0.2896], ["Sc", "2d", 0, 0.5, 0.5], ["Sc", "4i", 0.1714, 0, 0.5348], ["Sc", "8j", 0.1063, 0.2449, 0.7979], ["F", "4i", 0.1171, 0, 0.2887], ["F", "4i", 0.2522, 0, 0.7622], ["F", "4i", 0.4362, 0, 0.6789], ["F", "8j", 0.0058, 0.2089, 0.1999], ["F", "8j", 0.077, 0.3732, 0.6117], ["F", "8j", 0.1058, 0.1297, 0.6034], ["F", "8j", 0.1221, 0.3702, 0.9711], ["F", "8j", 0.1318, 0.1285, 0.9873], ["F", "8j", 0.2212, 0.27, 0.8026], ["F", "8j", 0.2396, 0.122, 0.4618]]}}, "notes_on_the_results": {"notes": ["Through its 10 F, Ba1 shares faces with 2 Ba, edges with 4 Ba and 4 Sc, and corners with 2 Sc. Through its 12 F, Ba2 shares faces with 3 Ba and 3 Sc, edges with 4 Ba and 1 Sc, and corners with 3 Sc. Through its 9 F, Ba3 shares a face with 1 Ba, edges with 5 Ba and 3 Sc, and corners with 4 Sc. Through its 6 F, Sc1 shares edges with 6 Ba, and corners with 4 Sc (Sc–F–Sc 145°). Through their 6 F, Sc2 and Sc3 each share a face with 1 Ba, edges with 2 Ba, and corners with 4 Ba and 2 Sc (Sc–F–Sc 140 to 145°).", "The relaxed crystal is itself among the listed phases, one built by analogy with a form of Ba₇Fe₇F₃₄.", "The magnetic order is undecided, since the lowest states are too close to rank with confidence. The spins lie 7.9 Å or more apart and hardly couple, so they would be paramagnetic at all but the lowest temperatures.", "The band gap is indirect, from the zone-boundary point k = (0.5, 0.5, −0.5) to the zone-boundary point k = (1, 0, −0.5). Both edges of the gap belong to the majority spin. The least direct gap within one spin lies at the zone-boundary point k = (0.5, 0.5, −0.5). Here k is in the reciprocal axes of the conventional cell.", "Without a U, the gap in r²SCAN of a compound with moments on an open d shell can be several times too narrow."]}, "run_times": {"relaxation_and_ground_state": ["The learned potential PET-MAD, first guess at the structure, which DFT may not use (48 atoms): 12 s on 4 vCPUs (Intel Xeon).", "r²SCAN single point, 14 runs: from 13 s (48 atoms, 30 k-points, light settings) to 2.2 min (96 atoms, 32 k-points, spin-polarised) on 16 vCPUs (AMD EPYC), summing to 12 min.", "r²SCAN relaxation (48 atoms, 60 k-points, spin-polarised, 8 steps): 2.4 min on 16 vCPUs (AMD EPYC).", "r²SCAN single point with band energies, 2 runs (48 atoms, 64 k-points, spin-polarised): 96 s (bands at 38 k-points) and 1.9 min (bands at 76 k-points) on 16 vCPUs (AMD EPYC).", "Together these used 4.8 vCPU-hours."]}}